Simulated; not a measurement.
{"formula": "Mg2Ag2Zn3", "space_group": "C2/m", "property": "optical response and colour of a metal", "method": {"name": "r²SCAN", "program": "dft", "known_error": "In our tests on 21 metals, its reflectance near 633 nm missed the measured one by 4 percentage points in the median, but by 19 to 28 in copper, TiN and AuAl₂, and in an earlier test by 38 in VN."}, "notes": ["The spectrum is that of independent particles, without local fields or spin–orbit coupling. The free electrons' damping isn't calculated, but taken as 0.1 eV. The transitions between bands are smeared by 0.1 eV, and their lifetimes, which would smooth peaks and dips, are left out.", "A reflectance is a flat surface's at normal incidence, and the colour is that of its mirror reflection in daylight. They and ε are means over polarisations. The film is free-standing and has that mean ε, and the sunlight is AM1.5G. The sphere is far smaller than the wavelength, and a value for a range is a mean over photon energy. The dip is the lowest clear local minimum from 390 to 750 nm, and its place is only rough.", "r²SCAN puts the filled d bands of Ag too high, so any transitions from them begin too low, in a true metal by some tenths of an eV.", "The lowest plasmon is taken as the first energy at which ε₁ rises through zero with an ε₂ under 2, or under 5 if that zero is sharp. The strongest peak of energy loss can lie far higher. Over 8 eV ε₁ often grazes zero, so the plasmon can be many eV wide, and another zero could have counted. Its energy hasn't been tested against measurement."], "structure": {"cell": {"a": 9.226, "b": 4.383, "c": 6.415, "beta": 110.77}, "sites": [["Mg", "4i", 0.3559, 0, 0.2516], ["Ag", "4i", 0.3567, 0, 0.7983], ["Zn", "2a", 0, 0, 0], ["Zn", "4i", 0.1113, 0, 0.4304]], "relaxed_in": "r²SCAN", "starting_structure": "a calculated one from the Alexandria database"}, "values": {"unscreened_plasma_energy_of_free_electrons_eV": 7.31, "least_unscreened_plasma_energy_over_polarisations_eV": 6.37, "polarisation_of_plasmon_and_onset": "in the direction in which the crystal conducts best", "lowest_plasmon_eV": 10.6, "interband_onset_eV": null, "reflectance_percent": {"450 nm": 70, "550 nm": 70, "633 nm": 74, "650 nm": 74}, "permittivity_at_633_nm": {"ε1": -16, "ε2": 17}, "dip_in_reflectance": {"wavelength_nm": 440, "reflectance_percent": 70}, "interband_ε2": {"0.5 eV": 63, "0.75 eV": 60, "1 eV": 39, "1.25 eV": 28, "1.5 eV": 19, "2 eV": 16, "3 eV": 11, "5 eV": 1.9}, "plasmonic_quality_−ε1/ε2_at_633_nm": 0.96, "colour_CIELAB": {"L*": 88, "a*": 2, "b*": 1, "C*": 2}, "sunlight_absorbed_by_an_opaque_piece_percent": 21, "daylight_through_a_10_nm_film_percent": 23, "width_of_hyperbolic_range_eV": 0.0, "absorption_of_a_small_sphere_in_water_um2_per_um3": {"400 to 700 nm": 13, "700 to 1350 nm": 2.5}, "mean_interband_ε2_from_800_to_2500_nm": 41}, "ground_state": {"method": "r²SCAN", "program": "dft", "energy_above_hull_meV_per_atom": 60, "magnetic_order": "none"}, "notes_on_the_results": {"notes": ["The free electrons' plasma energy is 7.31 eV (8.1 perpendicular to the ab plane, 7.4 along b and 6.4 along a). The plasmon is given for light polarised in the direction in which the crystal conducts best. With the transitions between bands, the lowest plasmon lies at 10.60 eV, where that polarisation's ε₁ rises through zero and ε₂, with the free electrons' part, is 1.1.", "For light polarised in the direction in which the crystal conducts best, the ε₂ of the transitions between bands is already over 1 at 0.3 eV, the lowest energy that is looked at, so no onset is given. A clear window, in which it stays under 1 just above the plasmon, is looked for only where the plasmon lies under 5 eV.", "At 633 nm, depending on the polarisation, the reflectance runs from 69 to 78%, a contrast of 10 points by the unrounded values.", "The absorption of a small sphere of it in water has no strong, clear peak between 0.5 and 5 eV, but rises to 267 μm² per μm³ by 5 eV. The sphere's plasmon needs ε₁ near −3.5 and a small ε₂."]}, "run_times": {"this_property": ["r²SCAN single point with independent-particle optics (7 atoms, 480 k-points, 240-point k-mesh for the optics, 86 bands, k·p interpolation between the k-points): 91 s on 4 vCPUs (AMD EPYC)."]}}